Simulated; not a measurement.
{"formula": "CrAl2", "space_group": "Cmcm", "property": "magnetocrystalline anisotropy and orbital moments", "method": {"name": "r²SCAN with spin–orbit coupling, in the projected form, by second variation, summed by tetrahedra", "program": "dft", "known_error": "On 20 ferromagnetic metals in our tests, given their measured structures and orders, it had the measured easy direction for 16 and the anisotropy constant within a factor of two for 10, but another order can reverse its sign. r²SCAN has no unique form for spins that can tilt. On 60 random magnets with small cells, in the DFT code but with smearing, older PAW data and coarser k-meshes, the spin–orbit part in its multicollinear form, which we trust less, differed from the projected form's by a median of 21%, and had the other sign for 6. In the projected form, second variation came within 10% of self-consistent runs for 56 of the 58 of those that had both."}, "notes": ["The anisotropy is for 0 K, and includes the dipolar energy.", "An element's sites are numbered as they come in the structure.", "The remaining notes are on the crystal's structure and ground state.", "r²SCAN puts the magnetic metals Cr, Fe and Co too low in energy beside many of their compounds, so one that has been made can seem unstable, most of all where that element is among its competing phases.", "r²SCAN can give a metal moments that are too large, or that the real one lacks, and can choose the wrong order."], "values": {"anisotropy_constant_MJ_per_m3": 0.19, "anisotropy_energy_meV_per_magnetic_atom": 0.05, "easy_axis": "c", "hard_axis": "b", "direction_is_clear_of_the_k_point_error": true}, "structure": {"cell": {"a": 3.135, "b": 13.035, "c": 4.146}, "sites": [["Cr", "4c", 0, 0.0937, 0.25], ["Al", "4c", 0, 0.4306, 0.25], ["Al", "4c", 0, 0.754, 0.25]], "relaxed_in": "r²SCAN", "starting_structure": "a calculated one from the Alexandria database"}, "ground_state": {"method": "r²SCAN", "program": "dft", "energy_above_hull_meV_per_atom": 84, "magnetic_order": "antiferromagnetic"}, "notes_on_the_results": {"notes": ["In the calculated order, spins are parallel out to 4.48 Å, and opposed in all of the Cr–Cr pairs at 4.83 Å and in none at 5.20 Å. The real crystal's pattern can be another.", "Spin–orbit coupling is added to the collinear state by second variation. In r²SCAN the spin moments within atomic spheres are Cr ±2.29, Al1 ±0.07 μB.", "The easiest direction is c. Spins along a cost 0.050 meV per magnetic atom more, and along b, the hardest, 0.147. The barrier between the first two is K = 0.190 MJ/m³, to within about 0.006 from the k-points and how they are summed.", "In meV per magnetic atom, the energy along a less that along c is made of +0.064 from spin–orbit coupling in second variation with smearing, −0.003 from removing the smearing and −0.010 from the dipolar fields between the atoms (without a sample's shape). Half the change in each element's spin–orbit energy is Cr +0.061, Al +0.002. That splits what two elements cause together equally between them, and would add up to the first part if second order were exact.", "Orbital moments projected on orthogonalised (Löwdin) atomic orbitals are all under 0.002 μB.", "The dipolar part is summed over the spin density of the run without spin–orbit coupling. It leaves out each atom's field on itself, taking an atom to be all the points that lie nearest to it. With touching spheres as the atoms, it would be −0.009 meV per magnetic atom, in place of −0.010.", "In its projected form, r²SCAN sees the spin density only along the direction that is being tested, so a tilt of the spins away from that direction has no exchange field.", "The finest k-mesh has 2,352 points. The directions' energies are summed on it by tetrahedra, which have no smearing but converge more slowly with the k-mesh. The density, the spin and orbital moments and the elements' shares have a Gaussian smearing of 0.1 eV. The PAW data and the cutoff, of 528 eV, are the defaults of the DFT code.", "The remaining notes are on the crystal's structure and ground state.", "Another structure of this formula, one from Alexandria in space group Pnma, lies 19 meV per atom below the crystal."]}, "run_times": {"this_property": ["r²SCAN single point (12 atoms, 294 k-points, spin-polarised): 22 s on 4 vCPUs (Intel Xeon).", "NumPy and SciPy, dipolar sum over the spin density: 6 s on 4 vCPUs (Intel Xeon).", "r²SCAN single point with force-theorem magnetic anisotropy, continued from the converged state (12 atoms, 294 k-points, 2,352-point k-mesh for the non-self-consistent bands, spin-polarised): 4.6 min on 4 vCPUs (Intel Xeon).", "Together these used 20 vCPU-minutes."]}}